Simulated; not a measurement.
{"material": "amorphous Ga₂O₃", "defect": "Pt in place of Ga", "method": "These results are calculated by density functional theory, in the hybrid HSE06 unless a key names another functional. The film is modelled by 6 periodic cells, with no surface, which were chosen from 8 for a low energy and a wide gap. First the learned potential PET-MAD-S 1.6 quenched them from the melt at about 50 K/ps, with springs to keep hot anions from pairing. r²SCAN then aged each by keeping whichever of over 100 local disturbances lowered it, and r²SCAN+rVV10 relaxed it to zero stress. Plain r²SCAN then relaxed its atoms once more. Each site is a random Ga atom of a cell. The film only relaxes about the defect, and isn't melted or annealed with it, so an impurity that was there during growth may be bonded otherwise. Our plane-wave PAW DFT code relaxed each charge at fixed volume and spin, first in r²SCAN (500 eV) from distorted starts and from the neighbouring charges' structures, and then in HSE06 (450 eV) from the best of those, at the k-point (¼, ¼, ¼), with Γ too for the band edges. Spin–orbit coupling and zero-point motion are left out. Charged cells have Kumagai and Oba's correction, and vertical levels that of Gake et al., both in our own code, with the film's dielectric constants from perturbation theory in r²SCAN, at Γ in one to three of its cells.", "known_error": "In our tests, mostly on vacancies, H and main-group guests in oxides and nitrides, a site's thermodynamic level in HSE06 moved by 0.05 eV in VASP at the same structures (root mean square), by 0.2 in a cell four times as large, and by 0.2 with 60% more starts, which moved a mean of six sites by 0.1. Most hardly moved, and a few by 1 eV or more. Those starts moved HSE06's vertical levels by 0.4 eV, and formation energies in both HSE06 and r²SCAN by 0.2, apart from two sites in Si₃N₄. Where we compared them, HSE06's gaps of such cells lay from about 1.5 eV under measured ones (SiO₂ and AlN) to about 1 over (Nb₂O₅), so whether a level near an edge is in a real film's gap isn't settled.", "check_against_measurements": "In HSE06, eleven vertical levels in amorphous oxides were 0.9 eV from measured absorption, photoemission and detrapping energies (root mean square), which misses our bar of 0.6, though an absorption also has the attraction that these leave out. The error in a change was 1.2 eV, against 2.1 for predicting none. HSE06's thermodynamic levels in two silicate glasses failed against redox potentials in melts: under 80% of pairs were in order, and changes were worse than predicting none. A melt compensates each charge and these cells don't, and the errors follow the defect's charge, by about 1 eV for each unit.", "definitions": "A level is the Fermi level at which two relaxed charges are equal in energy, whatever barrier lies between them. A vertical level keeps the atoms of its first charge, and has no attraction between electron and hole. Each method's edges are its own highest filled and lowest empty levels of the same cell with nothing added. They can be tail states, and they and the film's own traps can lie on the miscoordinated atoms that a fast quench leaves. U is the level at which a charge gains an electron less that at which it loses one. It is given only at sites where every carrier is on or beside the defect, and the spin on the Pt changes in both steps with no bond between anions made or broken, so its mean needn't be the difference of the mean levels. A carrier counts as spread if under about half of it lies in a sphere of 15 atoms' volume. So small a cell can't hold a shallow, hydrogen-like state. A state with no unpaired electron is spin-restricted. Each method has its own state of each charge, which is the lowest that it found, except that one with a spread carrier has to be 0.7 eV lower to count, and one with a carrier trapped elsewhere 0.5 eV. Charges that weren't tried can be lower, as the film itself can trap further carriers. A bond is any contact within 0.45 Å of the covalent radii's sum that no third atom bridges at over 80°. Formation energies have the Fermi level at the method's own valence edge, and exchange atoms with fcc Pt and α-Ga. They leave out what the glass itself gained, where undoing the defect shows a gain. If the Pt held all the change, its formal valence would be the charge plus 3. An atom's spin or share is that in its Voronoi cell.", "charges_tried": ["+1", "0", "−1", "−2", "−3"], "site": "3 of 6", "place_angstrom": [7.47, 3.68, 3.42], "bonds_of_the_Ga_that_was_there_in_r2scan": "O at 1.86, O at 1.94, O at 1.96, O at 1.98, O at 2.02 Å", "the_host_cells_atoms_by_number_of_bonds_in_r2scan": {"Ga": {"4": 22, "5": 18, "6": 2}, "O": {"2": 3, "3": 56, "4": 4}}, "structure_before_relaxing_made_from_the_r2scan_host": {"lattice_angstrom": [[10.806, -0.07, -0.035], [-0.07, 10.583, -0.112], [-0.035, -0.112, 10.745]], "positions_angstrom": {"Ga1": [9.25, 9.66, 7.67], "Ga2": [9.23, 6.94, 7.1], "Ga3": [9.33, 4.71, 9.43], "Ga4": [7.07, 9.95, 10.01], "Ga5": [5.19, 6.93, 9.35], "Ga6": [2.98, 9.05, 2.95], "Ga7": [3.52, 6.32, 3.69], "Ga8": [4.7, 2.98, 5.58], "Ga9": [5.3, 7.41, 1.64], "Ga10": [4.58, 8.32, 5.96], "Ga11": [6.98, 2.64, 0.25], "Ga12": [6.96, 1.22, 7.16], "Ga13": [1.47, 4.55, 2.58], "Ga14": [0.19, 9.32, 2.29], "Ga15": [6.44, 6.15, 4.71], "Ga16": [2.56, 6.43, 0.53], "Ga17": [10.35, 1.29, 6.19], "Ga18": [8.07, 5.56, 0.99], "Ga19": [10.37, 1.89, 3.12], "Ga20": [6.03, 4.12, 8.46], "Ga21": [1.74, 10.31, -0.12], "Ga22": [2.32, 7.9, 8.3], "Ga23": [1.24, 3.4, 8.19], "Ga24": [3.61, 5.46, 6.91], "Ga25": [7.68, 8.98, 5.11], "Ga26": [8.5, 3.92, 6.48], "Ga27": [1.06, 5.81, 5.72], "Ga28": [9.66, 6.29, 3.71], "Ga29": [7.96, 0.65, 2.39], "Ga30": [4.7, 3.48, 2.39], "Ga31": [4.65, 10.1, 8.8], "Ga32": [5.39, 0.29, 4.36], "Ga33": [8.11, 8.37, 2.28], "Ga34": [2.36, 1.11, 4.75], "Ga35": [1.15, 9.05, 5.66], "Ga36": [2.24, 0.47, 7.78], "Ga37": [9.81, 0.41, 0.25], "Ga38": [1.0, 3.13, 0.18], "Ga39": [4.85, 0.37, 1.41], "Ga40": [10.54, 7.56, 10.1], "Ga41": [3.93, 2.06, 10.05], "O42": [7.3, 3.02, 7.6], "O43": [4.03, 2.16, 1.29], "O44": [7.8, 7.31, 4.15], "O45": [8.97, 5.25, 7.72], "O46": [2.43, 10.4, 5.97], "O47": [5.88, 9.41, 5.22], "O48": [7.6, 4.71, 5.08], "O49": [1.52, 7.55, 6.65], "O50": [6.42, -0.01, 8.35], "O51": [4.71, 4.01, 7.12], "O52": [0.65, 1.14, 10.65], "O53": [0.64, 2.98, 2.08], "O54": [6.47, 5.82, 8.82], "O55": [2.88, 5.59, 5.24], "O56": [3.67, 0.01, 10.57], "O57": [6.49, 3.72, 1.75], "O58": [2.41, 3.07, 9.69], "O59": [0.94, 1.73, 7.51], "O60": [1.57, 7.26, 9.98], "O61": [0.52, 1.32, 4.57], "O62": [8.13, 8.39, 6.76], "O63": [10.63, 9.95, 6.46], "O64": [3.3, 4.61, 2.74], "O65": [6.13, 0.89, 2.8], "O66": [9.85, 7.72, 2.46], "O67": [3.65, 0.28, 3.68], "O68": [5.66, 8.67, 9.78], "O69": [8.1, 9.8, 3.56], "O70": [9.49, 6.14, 10.61], "O71": [8.54, 1.73, 0.84], "O72": [4.73, 9.13, 1.98], "O73": [5.32, 6.62, 6.1], "O74": [4.41, 6.54, 0.26], "O75": [7.93, 4.1, 10.45], "O76": [6.15, 0.88, 0.12], "O77": [3.61, 6.48, 8.43], "O78": [10.01, 7.96, 8.4], "O79": [10.68, 3.52, 9.43], "O80": [7.88, 9.71, 0.99], "O81": [1.64, 4.89, 7.27], "O82": [8.57, 0.55, 6.6], "O83": [5.33, 6.34, 3.2], "O84": [2.98, 2.71, 5.21], "O85": [10.66, 9.24, 0.26], "O86": [1.43, 5.0, 0.78], "O87": [1.9, 9.82, 1.63], "O88": [10.09, 0.29, 2.22], "O89": [3.86, 1.15, 8.33], "O90": [1.13, 9.03, 3.87], "O91": [0.55, 5.44, 3.86], "O92": [7.11, 7.12, 1.27], "O93": [5.56, 3.56, 4.05], "O94": [5.72, 1.45, 5.79], "O95": [3.53, 8.1, 4.49], "O96": [8.68, 5.05, 2.66], "O97": [2.68, 7.2, 2.23], "O98": [8.57, 2.17, 3.53], "O99": [9.99, 3.09, 6.06], "O100": [3.92, 8.87, 7.59], "O101": [8.78, 10.36, 9.31], "O102": [1.69, 9.66, 8.81], "O103": [5.48, 3.07, 9.85], "O104": [10.1, 6.5, 5.55], "Pt105": [7.47, 3.68, 3.42]}}, "gap_in_hse06_ev": 3.79, "gap_in_r2scan_ev": 2.62, "levels": [{"charges": "+1/0", "above_valence_edge_in_hse06_ev": 2.22, "below_conduction_edge_in_hse06_ev": 1.57, "above_valence_edge_in_r2scan_ev": 1.48}, {"charges": "0/−1", "above_valence_edge_in_hse06_ev": 2.26, "below_conduction_edge_in_hse06_ev": 1.53, "above_valence_edge_in_r2scan_ev": 1.57}, {"charges": "−1/−2", "above_valence_edge_in_hse06_ev": 4.45, "below_conduction_edge_in_hse06_ev": -0.66, "above_valence_edge_in_r2scan_ev": 3.43, "notes_on_hse06": ["Here it lies above the conduction edge, so charge −2 is at best metastable."]}, {"charges": "−2/−3", "above_valence_edge_in_hse06_ev": 4.4, "below_conduction_edge_in_hse06_ev": -0.61, "above_valence_edge_in_r2scan_ev": 3.41, "notes_on_hse06": ["Here it lies above the conduction edge, so charge −3 is at best metastable."]}, {"charges": "−1/−3", "above_valence_edge_in_hse06_ev": 4.42, "below_conduction_edge_in_hse06_ev": -0.63, "above_valence_edge_in_r2scan_ev": 3.42, "notes_on_hse06": ["Here it lies above the conduction edge, so charge −3 is at best metastable."]}], "vertical_levels": [{"from_charge": "+1", "to_charge": "0", "above_valence_edge_in_hse06_ev": 4.06, "below_conduction_edge_in_hse06_ev": -0.27, "notes_on_hse06": ["Here it lies within the conduction band."]}, {"from_charge": "0", "to_charge": "+1", "above_valence_edge_in_hse06_ev": 0.21, "below_conduction_edge_in_hse06_ev": 3.58}, {"from_charge": "0", "to_charge": "−1", "above_valence_edge_in_hse06_ev": 3.66, "below_conduction_edge_in_hse06_ev": 0.13}, {"from_charge": "−1", "to_charge": "0", "above_valence_edge_in_hse06_ev": 0.99, "below_conduction_edge_in_hse06_ev": 2.8}, {"from_charge": "−2", "to_charge": "−1", "above_valence_edge_in_hse06_ev": 1.97, "below_conduction_edge_in_hse06_ev": 1.82}, {"from_charge": "−2", "to_charge": "−3", "above_valence_edge_in_hse06_ev": 5.13, "below_conduction_edge_in_hse06_ev": -1.34, "notes_on_hse06": ["Here it lies within the conduction band."]}, {"from_charge": "−3", "to_charge": "−2", "above_valence_edge_in_hse06_ev": 2.44, "below_conduction_edge_in_hse06_ev": 1.35}], "u_by_charge_in_hse06_ev": {"0": 0.04, "−1": 2.18, "−2": -0.05}, "states_in_hse06": [{"charge": "+1", "unpaired_electrons": 0, "carriers": "on or beside the defect", "lowest_of_the_charges_tried_at_fermi_levels": "below 2.22 eV", "formation_energy_in_r2scan_ev": 3.72, "correction_included_in_hse06_ev": 0.26, "bonds_of_the_added_Pt": "O at 1.97, O at 1.98, O at 2.01, O at 2.03, O at 2.07, O at 2.14 Å", "unpaired_electrons_tried_in_either_method": [0, 2, 4], "starts": {"HSE06": 1, "r²SCAN": 13}, "largest_force_ev_per_angstrom": 0.012, "relaxed_positions_of_atoms_that_moved_over_0.15_angstrom": {"Ga1": [9.38, 9.52, 7.79], "Ga4": [7.17, 10.06, 10.0], "Ga5": [5.15, 7.02, 8.8], "Ga6": [3.08, 8.88, 2.91], "Ga7": [3.86, 6.11, 3.67], "Ga8": [4.6, 2.87, 5.64], "Ga9": [5.49, 7.94, 0.77], "Ga15": [6.68, 6.39, 5.04], "Ga16": [2.72, 6.45, 0.46], "Ga17": [10.28, 1.15, 6.13], "Ga18": [8.07, 5.73, 1.03], "Ga19": [10.29, 2.03, 3.05], "Ga23": [0.75, 3.29, 7.92], "Ga24": [3.26, 5.12, 6.98], "Ga25": [7.81, 9.32, 5.28], "Ga27": [1.11, 5.89, 5.57], "Ga30": [4.54, 3.22, 2.33], "Ga33": [8.05, 8.5, 2.42], "Ga41": [3.85, 2.28, 9.9], "O43": [3.86, 2.06, 1.08], "O44": [7.93, 7.51, 4.27], "O48": [7.67, 4.76, 5.24], "O53": [0.57, 3.11, 2.01], "O56": [3.71, -0.39, 10.55], "O57": [6.26, 3.64, 1.71], "O58": [2.3, 3.11, 9.44], "O59": [0.82, 1.52, 7.54], "O63": [10.5, 9.83, 6.33], "O64": [3.3, 4.46, 2.8], "O68": [5.91, 8.58, 9.83], "O69": [8.07, 9.98, 3.58], "O73": [5.6, 6.85, 6.38], "O74": [4.45, 6.73, -0.1], "O75": [7.87, 4.21, 10.57], "O77": [3.46, 6.33, 8.3], "O81": [1.41, 4.77, 7.09], "O82": [8.45, 0.47, 6.38], "O83": [5.78, 5.64, 3.6], "O84": [2.87, 2.6, 5.35], "O86": [1.62, 4.98, 0.69], "O87": [1.94, 9.66, 1.62], "O92": [7.05, 7.19, 1.45], "O93": [5.42, 3.13, 4.0], "O94": [5.6, 1.36, 5.87], "O95": [3.88, 7.94, 4.37], "O97": [2.93, 7.02, 2.23], "O98": [8.45, 2.4, 3.43], "O99": [10.04, 2.98, 6.46], "O100": [4.12, 8.69, 7.76], "Pt105": [7.09, 4.05, 3.45]}}, {"charge": "0", "unpaired_electrons": 1, "carriers": "on or beside the defect", "lowest_of_the_charges_tried_at_fermi_levels": "above 2.22 eV and below 2.26 eV", "formation_energy_in_r2scan_ev": 5.2, "bonds_of_the_added_Pt": "O at 1.97, O at 1.98, O at 2.03, O at 2.06, O at 2.27 Å", "atoms_with_most_spin": [{"atom": "Pt105", "spin": 0.6}, {"atom": "O98", "spin": 0.22, "from_the_added_atom_angstrom": 2.3, "bonds": "Ga at 1.84, Ga at 1.93, Pt at 2.27 Å"}], "other_minima": [{"uncorrected_energy_over_this_in_hse06_ev": 0.25, "unpaired_electrons": 1}], "unpaired_electrons_tried_in_either_method": [1, 3], "starts": {"HSE06": 2, "r²SCAN": 14}, "largest_force_ev_per_angstrom": 0.027, "relaxed_positions_of_atoms_that_moved_over_0.15_angstrom": {"Ga10": [4.57, 8.49, 5.94], "Ga15": [6.54, 6.39, 4.73], "Ga18": [8.19, 5.66, 1.02], "Ga24": [4.0, 5.7, 6.83], "Ga25": [7.79, 9.28, 5.22], "Ga30": [4.56, 3.38, 2.35], "O44": [7.9, 7.47, 4.17], "O48": [7.56, 4.86, 5.24], "O57": [6.32, 3.64, 1.7], "O73": [5.4, 6.8, 6.12], "O81": [1.32, 4.93, 7.35], "O82": [8.43, 0.37, 6.42], "O93": [5.41, 3.45, 4.03], "O99": [9.88, 2.96, 6.04], "Pt105": [7.2, 4.02, 3.43]}}, {"charge": "−1", "unpaired_electrons": 0, "carriers": "on or beside the defect", "lowest_of_the_charges_tried_at_fermi_levels": "above 2.26 eV", "formation_energy_in_r2scan_ev": 6.77, "correction_included_in_hse06_ev": 0.0, "bonds_of_the_added_Pt": "O at 2.00, O at 2.00, O at 2.00, O at 2.04, Ga at 2.42 Å", "unpaired_electrons_tried_in_either_method": [0, 2], "starts": {"HSE06": 1, "r²SCAN": 17}, "largest_force_ev_per_angstrom": 0.043, "relaxed_positions_of_atoms_that_moved_over_0.15_angstrom": {"Ga15": [6.45, 6.17, 4.55], "Ga17": [10.31, 1.18, 6.09], "Ga23": [0.7, 3.31, 7.87], "Ga24": [3.34, 5.21, 7.06], "Ga29": [8.01, 0.78, 2.57], "Ga30": [4.56, 3.43, 2.41], "O48": [7.81, 4.84, 5.23], "O57": [6.29, 3.74, 1.72], "O59": [0.85, 1.54, 7.53], "O63": [10.51, 9.85, 6.3], "O73": [5.52, 6.66, 6.01], "O81": [1.48, 4.83, 7.24], "O83": [5.22, 6.49, 3.15], "O84": [2.96, 2.65, 5.45], "O93": [5.39, 3.5, 4.1], "O98": [8.79, 2.01, 3.75], "O99": [10.1, 3.05, 6.45], "Pt105": [7.19, 4.13, 3.46]}}, {"charge": "−2", "unpaired_electrons": 1, "carriers": "on or beside the defect", "formation_energy_in_r2scan_ev": 10.2, "correction_included_in_hse06_ev": 0.33, "bonds_of_the_added_Pt": "O at 2.05, O at 2.07, O at 2.20, Ga at 2.39, O at 2.39 Å", "atoms_with_most_spin": [{"atom": "Pt105", "spin": 0.64}, {"atom": "O57", "spin": 0.17, "from_the_added_atom_angstrom": 2.2, "bonds": "Ga at 1.86, Ga at 1.90, Pt at 2.20 Å"}], "unpaired_electrons_tried_in_either_method": [1, 3], "starts": {"HSE06": 1, "r²SCAN": 14}, "largest_force_ev_per_angstrom": 0.05, "relaxed_positions_of_atoms_that_moved_over_0.15_angstrom": {"Ga2": [8.92, 6.74, 6.99], "Ga3": [9.43, 4.67, 9.6], "Ga8": [4.61, 2.92, 5.69], "Ga15": [6.51, 6.07, 4.61], "Ga24": [3.86, 5.62, 6.8], "O45": [9.35, 5.14, 7.88], "O48": [7.72, 5.51, 6.04], "O57": [6.3, 3.83, 1.66], "O78": [9.81, 7.83, 8.33], "O79": [10.71, 3.42, 9.56], "O83": [5.22, 6.51, 3.22], "O84": [2.9, 2.64, 5.38], "O93": [5.42, 3.35, 4.1], "O96": [8.86, 5.07, 2.73], "O104": [10.17, 6.65, 5.56], "Pt105": [7.3, 4.04, 3.62]}}, {"charge": "−3", "unpaired_electrons": 2, "carriers": "on or beside the defect", "formation_energy_in_r2scan_ev": 13.6, "correction_included_in_hse06_ev": 0.62, "bonds_of_the_added_Pt": "O at 2.22, O at 2.23, O at 2.27, Ga at 2.40, Ga at 2.65 Å", "atoms_with_most_spin": [{"atom": "Pt105", "spin": 1.08}, {"atom": "O48", "spin": 0.22, "from_the_added_atom_angstrom": 2.5, "bonds": "Ga at 1.92, Ga at 1.99, Ga at 2.00 Å"}, {"atom": "O96", "spin": 0.15, "from_the_added_atom_angstrom": 2.2, "bonds": "Ga at 1.81, Ga at 1.89, Pt at 2.22 Å"}, {"atom": "Ga26", "spin": 0.13, "from_the_added_atom_angstrom": 2.6, "bonds": "O at 1.82, O at 1.92, O at 1.94, O at 1.94, Pt at 2.65 Å"}], "unpaired_electrons_tried_in_either_method": [0, 2], "starts": {"HSE06": 1, "r²SCAN": 15}, "largest_force_ev_per_angstrom": 0.045, "relaxed_positions_of_atoms_that_moved_over_0.15_angstrom": {"Ga1": [9.16, 9.5, 7.64], "Ga2": [9.2, 6.81, 6.81], "Ga8": [4.34, 2.85, 5.95], "Ga10": [4.6, 8.53, 5.83], "Ga11": [6.96, 2.67, 0.44], "Ga15": [6.5, 6.09, 4.43], "Ga17": [10.21, 1.11, 6.13], "Ga18": [8.2, 5.66, 1.05], "Ga23": [0.47, 3.36, 7.71], "Ga24": [4.17, 5.79, 6.75], "Ga25": [7.58, 9.13, 5.08], "Ga26": [8.4, 3.98, 6.33], "Ga27": [1.24, 5.9, 5.78], "Ga28": [9.77, 6.3, 3.84], "Ga30": [4.59, 3.34, 2.49], "Ga32": [5.32, 0.76, 4.4], "Ga34": [2.23, 0.95, 4.85], "Ga35": [0.95, 8.86, 5.63], "Ga40": [10.57, 7.54, 9.93], "O44": [7.53, 7.56, 3.98], "O46": [2.27, 10.23, 6.05], "O47": [5.83, 9.67, 5.11], "O48": [8.63, 5.61, 5.33], "O49": [1.83, 7.55, 6.62], "O51": [4.81, 4.14, 7.15], "O55": [3.05, 5.49, 5.32], "O57": [6.34, 3.64, 1.95], "O59": [0.66, 1.54, 7.64], "O63": [10.46, 9.84, 6.37], "O69": [8.34, 9.88, 3.61], "O73": [5.48, 6.81, 5.92], "O75": [7.88, 4.16, 10.6], "O78": [9.97, 7.83, 8.24], "O79": [10.53, 3.46, 9.42], "O81": [1.09, 4.95, 7.29], "O82": [8.43, 0.46, 6.55], "O83": [5.19, 6.35, 3.08], "O84": [2.64, 2.36, 5.93], "O88": [10.22, 0.25, 2.13], "O90": [1.17, 9.21, 3.85], "O91": [0.62, 5.38, 3.99], "O93": [4.91, 2.76, 4.19], "O94": [5.54, 1.44, 6.13], "O96": [8.86, 5.13, 2.66], "O97": [2.53, 7.16, 2.26], "O99": [9.9, 2.95, 6.37], "O100": [4.08, 8.9, 7.56], "O104": [10.51, 7.15, 5.43], "Pt105": [7.42, 3.95, 3.87]}}]}